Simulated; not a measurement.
{"property": "hyperfine couplings of a paramagnetic defect, as ESR and ENDOR would see them", "host": "wurtzite ZnO", "formula": "ZnO", "defect": "N on a site of O next to S on a site of O", "symbol": "N_O–S_O", "charge": 2, "spin_S": "1/2", "method": "Every coupling is calculated by DFT, and not measured, in the plane-wave PAW program VASP 6.6.1 (a patched build), with the tensors as in Szász, Hornos, Marsman and Gali (Phys. Rev. B 88, 075202). Each is under its method's name: the screened hybrid HSE06; DD-PBE0, an unscreened hybrid with a share of 1/ε∞ = 0.229 of exact exchange (with ε∞ from r²SCAN in our DFT code); the meta-GGA r²SCAN; or the GGA PBEsol. With less exact exchange a trapped carrier tends to spread further. The cell has 140 sites, on r²SCAN's lattice from our DFT code, with the Γ point alone, a cutoff of 400 eV and the PAW files N, O, S_GW and Zn_GW. The starting structure and the spin came from an earlier search over sites, shapes and spins, in r²SCAN and HSE06 in our DFT code. HSE06 relaxed it at that spin, aiming at forces under 0.05 eV/Å. Each method was then made self-consistent at that one structure and spin, from HSE06's orbitals. To show the one k-point's error, which is probably smaller in the hybrids, PBEsol was also run on a 2×2×2 Monkhorst–Pack mesh. The contact term includes VASP's perturbative term for the core's polarisation at N and O, which VASP finds with a GGA's potential in every method. It leaves out the frozen core's polarisation at S and Zn. The calculation is scalar-relativistic, with no spin–orbit coupling, and so has no g shift and no orbital term. It has no vibrations either. Nuclear spins, moments and abundances are from EasySpin's table, after Stone (IAEA INDC(NDS)-0658 and 0650). For Zn the quadrupole moment is from Stone's later table (INDC(NDS)-0833).", "lab_check": "For nuclei other than transition-metal guests' own, the method passed its check against 73 measured couplings of 45 centres: HSE06's median error in a coupling's size was 7%, with 65 within 30%. DD-PBE0's was 7%, r²SCAN's 10% and PBEsol's 19%. HSE06's median error in 16 measured quadrupole couplings' sizes was 8%, and 58 of 71 centres had the point group of their source's model. Signs weren't checked, and many of the measured values were read from abstracts or from others' tables. Another 8 measured centres have no finished calculation.", "known_error": "In tests in HSE06 on a few centres, the largest coupling of the atom with the most spin changed by up to 7% in a cell twice as large (5 centres, in SiC, AlN, Si₃N₄ and HfO₂), by up to 3% with a higher cutoff and finer grids (9 centres), and by under 1% when relaxed further (10). In the first two of those tests, weaker couplings changed by up to 11% and 6%. All of those were at the Γ point. For five more centres in smaller cells of InGaZnO₄, In₂O₃ and ZnO, three of them at a mean-value point, the higher cutoff and finer grids changed none by over 4%. In narrower gaps the spin reaches further, and the errors are larger: for Se⁺ in Si, in PBEsol, 512 sites on a mesh changed the nearest Si's coupling by about 20%, and a weaker one by over a factor of two. Each PAW file was tested on a few small radicals or free ions, against all-electron X2C in PySCF in the same functional, with the coupling's operator by our own code. Each isotope below has VASP's error in a for the worst test with s-like spin, and for the worst with pure p or d spin, whose a comes from polarisation alone, where there was such a test. Those errors are percentages of the all-electron HSE06 value, and a positive one lies on the side away from zero. With p or d spin, much of r²SCAN's and PBEsol's difference from HSE06 in a is this error in the core's treatment, so b and the atoms' spins compare the functionals more fairly. The field gradients weren't tested in that way. Quadrupole couplings of B, Zn, Ga, Ge and In may be somewhat off. Searching 61 defects again, with three times the random moves, found a lower state at 7 of their 183 stable charges (4%).", "definitions": "Couplings are for H = S·A·I, with the state's whole spin S, and include the sign of the isotope's magnetic moment. The isotropic part a is the contact term. The axial part b is half of the dipolar principal value of largest size, so an axial tensor has a + 2b along its axis and a − b across it. At g = 2, 28.0 MHz splits a line by 1 mT. Vzz is the electric field gradient's principal value of largest size, and η is |Vxx − Vyy|/|Vzz|. In the methods other than HSE06, b and Vzz are from the principal values whose axes lie nearest to HSE06's. An atom's spin is the net spin, in electrons, of all the space that is nearer to it than to any other atom, so a vacancy's is shared among its neighbours. The parts by angular momentum are those within its PAW sphere, which misses much of a diffuse orbital and can take in some of a neighbour's. Places are in Å from the defect's middle. They and the axes are in the Cartesian frame of the primitive cell below. A small v is a vacancy.", "structure_in_HSE06": {"in_words": "One N lies 0.90 Å from a 4-fold site of O, with 1 S at 1.67 Å and 3 Zn at 2.05 to 2.09 Å. One S lies 0.77 Å from a 4-fold site of O, with 1 N at 1.67 Å, 3 Zn at 2.33 to 2.38 Å and 1 O at 2.94 Å. Those two atoms are 1.67 Å apart.", "atoms_as_element_x_y_z_spin": ["N -0.42 -0.72 0.01 0.42", "S 0.42 0.72 -0.01 0.34", "Zn -2.28 -0.51 0.82 0.01", "Zn 1.27 -1.18 1.13 0.05", "Zn -0.58 -1.52 -1.91 0.02", "Zn -0.97 2.33 0.93 0.01", "Zn 0.99 1.19 -2.28 0.02"]}, "spin_on_all_atoms_by_element": {"HSE06": {"N": 0.42, "O": 0.12, "S": 0.34, "Zn": 0.12}, "DD-PBE0": {"N": 0.42, "O": 0.12, "S": 0.34, "Zn": 0.12}, "r²SCAN": {"N": 0.39, "O": 0.16, "S": 0.31, "Zn": 0.14}, "PBEsol": {"N": 0.33, "O": 0.19, "S": 0.3, "Zn": 0.17}, "PBEsol on the mesh": {"N": 0.34, "O": 0.19, "S": 0.31, "Zn": 0.17}}, "isotopes": {"³³S": {"I": "3/2", "γ/2π_MHz/T": 3.272, "Q_barn": -0.0678, "natural_abundance_percent": 0.76, "tests_on_radicals": {"with s-like spin": {"all_electron_a_in_HSE06_MHz": 230, "VASP's_error_percent": {"HSE06": 1, "r²SCAN": -3, "PBEsol": 3}}, "with pure p spin": {"all_electron_a_in_HSE06_MHz": 34.3, "VASP's_error_percent": {"HSE06": -1, "r²SCAN": -18, "PBEsol": 18}}, "VASP's_error_in_b_in_HSE06_percent": 0}}, "¹⁴N": {"I": "1", "γ/2π_MHz/T": 3.078, "Q_barn": 0.02044, "natural_abundance_percent": 99.632, "tests_on_radicals": {"with s-like spin": {"all_electron_a_in_HSE06_MHz": 127, "VASP's_error_percent": {"HSE06": 2, "r²SCAN": 13, "PBEsol": 5}}, "with pure p spin": {"all_electron_a_in_HSE06_MHz": 26.2, "VASP's_error_percent": {"HSE06": 6, "r²SCAN": 67, "PBEsol": 22}}, "VASP's_error_in_b_in_HSE06_percent": 3}}, "¹⁷O": {"I": "5/2", "γ/2π_MHz/T": -5.774, "Q_barn": -0.0256, "natural_abundance_percent": 0.038, "tests_on_radicals": {"with s-like spin": {"all_electron_a_in_HSE06_MHz": -275, "VASP's_error_percent": {"HSE06": 3, "r²SCAN": 15, "PBEsol": 6}}, "with pure p spin": {"all_electron_a_in_HSE06_MHz": -58.8, "VASP's_error_percent": {"HSE06": 5, "r²SCAN": 69, "PBEsol": 19}}, "VASP's_error_in_b_in_HSE06_percent": 2}}, "⁶⁷Zn": {"I": "5/2", "γ/2π_MHz/T": 2.669, "Q_barn": 0.122, "natural_abundance_percent": 4.1, "tests_on_radicals": {"with s-like spin": {"all_electron_a_in_HSE06_MHz": 577, "VASP's_error_percent": {"HSE06": -2, "r²SCAN": -1, "PBEsol": 0}}, "VASP's_error_in_b_in_HSE06_percent": 3}}}, "about_the_shells": "No symmetry was imposed on the runs. The approximate point group has those of the crystal's operations that keep the nearby atoms within 0.07 Å (0.2 Å in a flexible network, if its bonds match), and the main spins and their couplings within 15%, in HSE06 or on a mesh if one was run. Spins and tensors are averaged over it, since the supercell and its k-point often have less symmetry than the defect. Where they split like nuclei by more than that, the group found is too low. A shell is the nuclei of one element that lie about as far from the defect's middle and whose principal values match within about 5% of the largest, by symmetry or by chance. Its values are their mean, and its place, neighbours and axis are those of one of them. Only the defect's own atoms, those with the most spin and the most strongly coupled are given, and none that lies nearly as close to the defect's image in the next cell. The values are for one frozen structure, whose spin can be gathered on fewer atoms than ESR finds. A real centre that hops or tunnels between like distortions shows their average, and one on another of the host's sites may differ.", "approximate_point_group": "C1", "shells": [{"nucleus": "³³S", "count": 1, "role": "the defect's own", "place_Å": "0.42 0.72 -0.01", "from_the_nearest_atom_with_the_most_spin_Å": 1.67, "neighbours": "1 N at 1.67 Å and 3 Zn at 2.33 to 2.38 Å", "spin_on_each_atom": {"HSE06": 0.339, "DD-PBE0": 0.338, "r²SCAN": 0.311, "PBEsol": 0.305, "PBEsol on the mesh": 0.306}, "spin_in_its_sphere_in_HSE06": {"s": 0.006, "p": 0.203, "d": 0.008}, "isotropic_a_MHz": {"HSE06": 6.54, "DD-PBE0": 5.33, "r²SCAN": 22.5, "PBEsol": 7.11, "PBEsol on the mesh": 7.08}, "axial_b_MHz": {"HSE06": 36.6, "DD-PBE0": 36.5, "r²SCAN": 33.1, "PBEsol": 32.2, "PBEsol on the mesh": 32.3}, "principal_values_in_HSE06_MHz": [79.7, -31.6, -28.5], "axis_of_b_in_HSE06": "0.55 -0.35 0.76", "quadrupole_coupling_eQVzz/h_MHz": {"HSE06": 31.2, "DD-PBE0": 31.1, "r²SCAN": 29.1, "PBEsol": 28.4, "PBEsol on the mesh": 28.1}, "η_in_HSE06": 0.85}, {"nucleus": "¹⁴N", "count": 1, "role": "the defect's own and the one with the most spin in HSE06", "place_Å": "-0.42 -0.72 0.01", "neighbours": "1 S at 1.67 Å and 3 Zn at 2.05 to 2.09 Å", "spin_on_each_atom": {"HSE06": 0.421, "DD-PBE0": 0.416, "r²SCAN": 0.388, "PBEsol": 0.334, "PBEsol on the mesh": 0.335}, "spin_in_its_sphere_in_HSE06": {"s": 0.011, "p": 0.296}, "isotropic_a_MHz": {"HSE06": 16.6, "DD-PBE0": 15.8, "r²SCAN": 27.9, "PBEsol": 10.7, "PBEsol on the mesh": 10.6}, "core's_part_of_a_in_HSE06_MHz": -22.7, "axial_b_MHz": {"HSE06": 22.2, "DD-PBE0": 22.0, "r²SCAN": 20.7, "PBEsol": 17.3, "PBEsol on the mesh": 17.3}, "principal_values_in_HSE06_MHz": [61.1, -5.98, -5.37], "axis_of_b_in_HSE06": "0.55 -0.29 0.78", "quadrupole_coupling_eQVzz/h_MHz": {"HSE06": -4.93, "DD-PBE0": -4.9, "r²SCAN": -4.65, "PBEsol": -4.16, "PBEsol on the mesh": -4.12}, "η_in_HSE06": 0.28}, {"nucleus": "¹⁷O", "count": 1, "place_Å": "-0.67 2.18 -2.50", "from_the_nearest_atom_with_the_most_spin_Å": 3.85, "neighbours": "4 Zn at 1.95 to 2.00 Å", "spin_on_each_atom": {"HSE06": 0.04, "DD-PBE0": 0.04, "r²SCAN": 0.048, "PBEsol": 0.053, "PBEsol on the mesh": 0.052}, "spin_in_its_sphere_in_HSE06": {"s": 0.002, "p": 0.033}, "isotropic_a_MHz": {"HSE06": -14.0, "DD-PBE0": -13.7, "r²SCAN": -15.9, "PBEsol": -11.8, "PBEsol on the mesh": -11.9}, "core's_part_of_a_in_HSE06_MHz": 5.48, "axial_b_MHz": {"HSE06": -6.52, "DD-PBE0": -6.6, "r²SCAN": -7.86, "PBEsol": -8.24, "PBEsol on the mesh": -8.19}, "principal_values_in_HSE06_MHz": [-27.0, -7.48, -7.42], "axis_of_b_in_HSE06": "0.54 -0.40 0.74", "quadrupole_coupling_eQVzz/h_MHz": {"HSE06": -1.04, "DD-PBE0": -1.04, "r²SCAN": -0.99, "PBEsol": -0.97, "PBEsol on the mesh": -0.99}, "η_in_HSE06": 0.24}, {"nucleus": "⁶⁷Zn", "count": 1, "place_Å": "1.27 -1.18 1.13", "from_the_nearest_atom_with_the_most_spin_Å": 2.07, "neighbours": "2 O at 1.85 to 1.86 Å, 1 N at 2.07 Å and 1 S at 2.38 Å", "spin_on_each_atom": {"HSE06": 0.05, "DD-PBE0": 0.051, "r²SCAN": 0.051, "PBEsol": 0.058, "PBEsol on the mesh": 0.058}, "spin_in_its_sphere_in_HSE06": {"s": -0.002, "p": 0.015, "d": 0.021}, "isotropic_a_MHz": {"HSE06": -8.66, "DD-PBE0": -7.86, "r²SCAN": -7.17, "PBEsol": 4.05, "PBEsol on the mesh": 4.11}, "axial_b_MHz": {"HSE06": 5.6, "DD-PBE0": 5.63, "r²SCAN": 5.55, "PBEsol": 5.45, "PBEsol on the mesh": 5.43}, "principal_values_in_HSE06_MHz": [-16.3, -12.2, 2.53], "axis_of_b_in_HSE06": "0.84 0.45 0.30", "quadrupole_coupling_eQVzz/h_MHz": {"HSE06": 45.0, "DD-PBE0": 45.0, "r²SCAN": 43.3, "PBEsol": 42.7, "PBEsol on the mesh": 42.6}, "η_in_HSE06": 0.86}, {"nucleus": "¹⁷O", "count": 1, "place_Å": "-2.24 -0.62 -2.43", "from_the_nearest_atom_with_the_most_spin_Å": 3.05, "neighbours": "4 Zn at 1.96 to 1.99 Å", "spin_on_each_atom": {"HSE06": 0.024, "DD-PBE0": 0.024, "r²SCAN": 0.031, "PBEsol": 0.033, "PBEsol on the mesh": 0.032}, "spin_in_its_sphere_in_HSE06": {"s": 0.001, "p": 0.021}, "isotropic_a_MHz": {"HSE06": -6.96, "DD-PBE0": -6.8, "r²SCAN": -8.62, "PBEsol": -6.26, "PBEsol on the mesh": -6.37}, "core's_part_of_a_in_HSE06_MHz": 3.49, "axial_b_MHz": {"HSE06": -4.19, "DD-PBE0": -4.22, "r²SCAN": -5.29, "PBEsol": -5.31, "PBEsol on the mesh": -5.23}, "principal_values_in_HSE06_MHz": [-15.3, -2.81, -2.72], "axis_of_b_in_HSE06": "0.64 -0.29 0.71", "quadrupole_coupling_eQVzz/h_MHz": {"HSE06": -0.39, "DD-PBE0": -0.39, "r²SCAN": -0.49, "PBEsol": -0.48, "PBEsol on the mesh": -0.46}, "η_in_HSE06": 0.07}, {"nucleus": "⁶⁷Zn", "count": 1, "place_Å": "-2.28 -0.51 0.82", "from_the_nearest_atom_with_the_most_spin_Å": 2.05, "neighbours": "3 O at 1.95 to 1.97 Å and 1 N at 2.05 Å", "spin_on_each_atom": {"HSE06": 0.005, "DD-PBE0": 0.005, "r²SCAN": 0.007, "PBEsol": 0.009, "PBEsol on the mesh": 0.009}, "spin_in_its_sphere_in_HSE06": {"s": -0.002, "p": -0.002, "d": 0.008}, "isotropic_a_MHz": {"HSE06": -9.84, "DD-PBE0": -9.71, "r²SCAN": -11.7, "PBEsol": -8.82, "PBEsol on the mesh": -8.92}, "axial_b_MHz": {"HSE06": 1.12, "DD-PBE0": 1.14, "r²SCAN": 1.33, "PBEsol": 1.37, "PBEsol on the mesh": 1.33}, "principal_values_in_HSE06_MHz": [-11.5, -10.4, -7.61], "axis_of_b_in_HSE06": "-0.52 0.02 0.85", "quadrupole_coupling_eQVzz/h_MHz": {"HSE06": 12.2, "DD-PBE0": 12.2, "r²SCAN": 11.9, "PBEsol": 11.5, "PBEsol on the mesh": 11.3}, "η_in_HSE06": 0.52}, {"nucleus": "⁶⁷Zn", "count": 1, "place_Å": "0.99 1.19 -2.28", "from_the_nearest_atom_with_the_most_spin_Å": 3.3, "neighbours": "3 O at 1.91 to 1.95 Å and 1 S at 2.38 Å", "spin_on_each_atom": {"HSE06": 0.023, "DD-PBE0": 0.023, "r²SCAN": 0.026, "PBEsol": 0.029, "PBEsol on the mesh": 0.03}, "spin_in_its_sphere_in_HSE06": {"s": -0.001, "p": 0.007, "d": 0.011}, "isotropic_a_MHz": {"HSE06": -5.58, "DD-PBE0": -5.66, "r²SCAN": -7.66, "PBEsol": -4.19, "PBEsol on the mesh": -4.19}, "axial_b_MHz": {"HSE06": 2.61, "DD-PBE0": 2.63, "r²SCAN": 2.96, "PBEsol": 3.05, "PBEsol on the mesh": 3.14}, "principal_values_in_HSE06_MHz": [-9.07, -7.3, -0.37], "axis_of_b_in_HSE06": "-0.22 -0.13 0.97", "quadrupole_coupling_eQVzz/h_MHz": {"HSE06": 29.1, "DD-PBE0": 29.1, "r²SCAN": 28.4, "PBEsol": 28.1, "PBEsol on the mesh": 28.0}, "η_in_HSE06": 0.1}, {"nucleus": "⁶⁷Zn", "count": 1, "place_Å": "-0.97 2.33 0.93", "from_the_nearest_atom_with_the_most_spin_Å": 3.24, "neighbours": "3 O at 1.92 to 1.95 Å and 1 S at 2.33 Å", "spin_on_each_atom": {"HSE06": 0.006, "DD-PBE0": 0.006, "r²SCAN": 0.006, "PBEsol": 0.008, "PBEsol on the mesh": 0.008}, "spin_in_its_sphere_in_HSE06": {"s": -0.001, "d": 0.005}, "isotropic_a_MHz": {"HSE06": -5.61, "DD-PBE0": -5.64, "r²SCAN": -7.2, "PBEsol": -5.3, "PBEsol on the mesh": -5.2}, "axial_b_MHz": {"HSE06": 0.78, "DD-PBE0": 0.8, "r²SCAN": 0.79, "PBEsol": 0.86, "PBEsol on the mesh": 0.85}, "principal_values_in_HSE06_MHz": [-6.71, -6.07, -4.05], "axis_of_b_in_HSE06": "-0.43 0.41 0.81", "quadrupole_coupling_eQVzz/h_MHz": {"HSE06": 22.1, "DD-PBE0": 22.1, "r²SCAN": 21.0, "PBEsol": 20.9, "PBEsol on the mesh": 20.6}, "η_in_HSE06": 0.03}], "agreement_between_methods": {"about": "Each is against HSE06. The overlap is 1 − Σ|s − s′|/Σ(|s| + |s′|) over all atoms, and is 1 where their spins are the same. The counts and the mean are over the shells above that have a principal value of 5 MHz or more in HSE06, and the mean is of the changes' sizes, in the principal value whose axis lies nearest to that of HSE06's largest. DD-PBE0 has nearly HSE06's share of exact exchange in this host, so their agreement is little test.", "DD-PBE0": {"overlap_of_the_atoms'_spins": 0.99, "shells_with_the_same_sign_of_a": "8 of 8", "same_strongest_shell": true, "mean_change_in_the_largest_principal_value_percent": 2}, "r²SCAN": {"overlap_of_the_atoms'_spins": 0.94, "shells_with_the_same_sign_of_a": "8 of 8", "same_strongest_shell": true, "mean_change_in_the_largest_principal_value_percent": 19}, "PBEsol": {"overlap_of_the_atoms'_spins": 0.88, "shells_with_the_same_sign_of_a": "7 of 8", "same_strongest_shell": true, "mean_change_in_the_largest_principal_value_percent": 16}}, "host_crystal": {"space_group": "P6_3mc", "primitive_cell_Å": ["3.2354 0.0000 0.0000", "-1.6177 2.8020 0.0000", "0.0000 0.0000 5.2115"], "supercell_matrix": [[2, 4, -1], [1, -3, -1], [-4, -3, -1]], "nearest_image_Å": 12.4}, "run_times": ["a rough start in PBEsol or PBEsol+U, an HSE06 relaxation, and the couplings in HSE06 and then in the three other methods, and in PBEsol on a mesh, in VASP (140 atoms): 5,449 s on 32 vCPUs (AMD EPYC)."]}